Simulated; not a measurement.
{"formula": "PbNb5Se8", "space_group": "C2/m", "property": "Bader charges", "method": {"name": "r²SCAN, with Bader's analysis of the density", "program": "our DFT code", "known_error": "In our tests on over 100 crystals, our DFT code's and VASP's mean charges of an element differed by 0.01 e in the median, and by about 0.3 e at most, in perchlorates, where our DFT code's match a calculation with all the electrons."}, "notes": ["Sites are numbered by element in the order of the structure's list, and are given only where an element's atoms differ by 0.05 e or more.", "A Bader charge is not an oxidation state: in a salt it's usually smaller, and in an alloy it also counts how the atoms share the space.", "Our own script averages the atoms' charges, and gives any maximum of the density on a bond between two like atoms of a non-metal or metalloid to those atoms.", "Electrons between the atoms, as in an electride, count as an atom's unless the density has a maximum there.", "The values leave out spin–orbit coupling."], "caution": "The crystal's structure or ground state is in some doubt; see the notes after the results.", "values": {"mean_charges_e": {"Pb": 0.79, "Nb": 1.33, "Se": -0.93}, "charges_of_unlike_sites_e": {"Nb1": 1.23, "Nb2": 1.42, "Nb3": 1.28, "Se1": -0.93, "Se2": -1.01, "Se3": -0.9, "Se4": -0.87}, "mean_basin_volumes_Å3": {"Pb": 26.4, "Nb": 14.5, "Se": 24.7}}, "structure": {"cell": {"a": 18.684, "b": 3.468, "c": 9.39, "beta": 103.35}, "sites": [["Pb", "2a", 0, 0, 0], ["Nb", "2d", 0, 0.5, 0.5], ["Nb", "4i", 0.1404, 0, 0.5016], ["Nb", "4i", 0.2128, 0, 0.8727], ["Se", "4i", 0.0692, 0, 0.698], ["Se", "4i", 0.2599, 0, 0.34], ["Se", "4i", 0.3492, 0, 0.9921], ["Se", "4i", 0.4147, 0, 0.6898]], "relaxed_in": "r²SCAN", "starting_structure": "a calculated one from the Materials Project"}, "ground_state": {"method": "r²SCAN", "program": "our DFT code", "energy_above_hull_meV_per_atom": 87, "magnetic_order": "ferromagnetic", "kind_of_order_is_decided_in_this_method": false}, "notes_on_the_results": {"notes": ["The remaining notes are on the crystal's structure and ground state.", "The magnetic order is undecided, since the lowest states are too close to rank with confidence. DFT often gives a metal weak moments that the real one lacks, so this one's may not be real."]}, "run_times": {"this_property": ["Our DFT code, r²SCAN single point with Bader charges (14 atoms, 360 k-points, spin-polarised): 1.8 min on 16 vCPUs (AMD EPYC)."]}}